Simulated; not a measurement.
{"material": "Pm-3m Ti₃AlC(110) on Fd-3m HfMo₂(110)", "family": "joints between two conductors", "design": {"substrate": "HfMo2", "film": "Ti3AlC", "fit": 1}, "method": "One abrupt interface between two stoichiometric slabs in vacuum, at 0 K, with the film strained to the substrate. Indices are on the axes of each space group's standard setting. Each crystal was relaxed beforehand in r²SCAN+rVV10 in VASP. The learned potential PET-MAD ranked its faces and endings, and with D3 chose the arrangement, and but for magnetic metals and some other magnets set the film's thinning and inner displacements and each slab's far face, which DFT holds as they are. r²SCAN+rVV10 in our DFT code (PAW, 480 eV, dipole correction) relaxed up to 6 Å on each side of the interface, and the same atoms of each slab alone, for up to three pairs of endings. The values are those of the pair with the highest work of separation less the cost of its two cuts, which is the potential's less what the bare slabs gain in DFT.", "check_against_measurements": {"summary": "The works were compared with published values for 30 pairs. The 6 pairs of solid elements, whose values rest on estimated surface energies, were 0.27 J/m² off (root mean square), but the 24 of a metal on a carbide, nitride or boride, mostly measured as liquid drops and then raised by 28% (the median by which the solid metals' calculated surface energies exceed their liquids' measured surface tensions), were 1.3 J/m² too high on average, and their differences hardly beat predicting none (1.15 against 1.26 J/m²). The work functions of 41 faces, nearly all of elements, were 0.31 eV off, and 0.11 eV too low on average. Works between other compounds, and the distance, are unchecked. About a fifth of the library was added after this comparison: most of its magnets, ordered alloys and semimetals, every crystal of over 24 atoms, and those with Pr, Nd or a noble gas.", "properties": {"work of separation": {"bar": "missed, with an error in a change of 1.18 J/m², against a bar of 0.45 and 1.44 for predicting no change", "least_change_taken_as_resolved": "1.45 J/m²"}, "contact potential": {"bar": "missed, with an error in a change of 0.41 eV, against a bar of 0.30 and 0.82 for predicting no change", "least_change_taken_as_resolved": "0.45 eV"}}}, "warnings": ["Nothing tests how far the two crystals would react in time, or whether this interface could be grown. Other faces, endings or oxygen contents can give very different values."], "substrate": {"formula": "HfMo2", "space_group": "Fd-3m", "lattice_lengths_A": [7.535, 7.535, 7.535], "face": "(110)", "cells_in_the_ending": 1, "outer_planes_before_relaxing": "Mo₂, Hf₂Mo₂ at 1.3 Å, Mo₂ at 2.7 Å", "on_the_relaxed_bare_face": "each element's outermost atom lies at a depth of 0.0 Å for Mo and 1.2 Å for Hf", "bare_work_function_eV": 3.83}, "film": {"formula": "Ti3AlC", "space_group": "Pm-3m", "lattice_lengths_A": [4.163, 4.163, 4.163], "face": "(110)", "cells_in_the_ending": 1, "outer_planes_before_relaxing": "Ti₂, TiAlC at 1.5 Å, Ti₂ at 2.9 Å", "on_the_relaxed_bare_face": "each element's outermost atom lies at a depth of 0.0 Å for Ti, 1.2 Å for Al and 1.2 Å for C", "note": "The lattice lengths are the unstrained crystal's, and the bare levels the strained film's.", "bare_work_function_eV": 3.32}, "fit": "3 cells of Ti₃AlC(110) on 2 of HfMo₂(110), with [1-11] along [001], in 80.3 Å² and 120 atoms; the film is strained by +4.5% and +4.5% in the plane and −2.9% along its normal", "values": {"work_of_separation_J_per_m2": 5.22, "shortest_distance_across_A": 2.61, "contact_potential_eV": -0.51}, "standard_errors": {}, "definitions": {"work_of_separation_J_per_m2": "The energy to part the interface into two relaxed slabs, with the film still strained.", "shortest_distance_across_A": "The shortest distance between an atom of the substrate and one of the film.", "contact_potential_eV": "The film's work function less the substrate's, on the bare faces that join."}, "search": ["the learned potential PET-MAD, with D3's dispersion, relaxed 80 placings of 9 pairs of endings, and has a work of separation of 5.36 J/m² for this one", "HfMo₂ ends, before relaxing and in one cell of its face, in Mo₂, Hf₂Mo₂ at 1.3 Å, Mo₂ at 2.7 Å", "Ti₃AlC ends, before relaxing and in one cell of its face, in Ti₂, TiAlC at 1.5 Å, Ti₂ at 2.9 Å"], "other_endings": ["in the same DFT with HfMo₂ ending in Hf₂Mo₂, Mo₂ at 1.3 Å, Hf₂Mo₂ at 2.7 Å and Ti₃AlC ending in TiAlC, Ti₂ at 1.5 Å, TiAlC at 2.9 Å, which ranks 0.28 J/m² behind: contact potential −0.06 eV and work of separation 4.95 J/m², with a bare work function of 4.10 eV for HfMo₂, a bare work function of 4.04 eV for Ti₃AlC and C–Mo nearest across (its joined cell's furthest atom, of Al, moved 0.51 Å)", "in the same DFT with Ti₃AlC ending in TiAlC, Ti₂ at 1.5 Å, TiAlC at 2.9 Å, which ranks 0.43 J/m² behind: contact potential +0.22 eV and work of separation 4.83 J/m², with a bare work function of 4.04 eV for Ti₃AlC and C–Mo nearest across (its joined cell's furthest atom, of Ti, moved 0.80 Å)"], "bonding": "shortest distance across 2.61 Å (Ti–Mo, the film's atom first); contacts within 1.17 times their covalent radii and 0.7 Å of both atoms' shortest: Ti–Mo 34.9 per nm² at 2.61–3.14 Å, Al–Mo 5.0 per nm² at 2.71–3.15 Å, Ti–Hf 10.0 per nm² at 3.01–3.11 Å", "structure": {"cell_A": [[0.0, 7.535, 0.0], [-10.656, 0.0, 0.0], [0.0, 0.0, 36.0]], "symbols": "Hf Hf Mo Mo Mo Mo Hf Hf Mo Mo Mo Mo Hf Hf Mo Mo Mo Mo Hf Hf Mo Mo Mo Mo Hf Hf Mo Mo Mo Mo Hf Hf Mo Mo Mo Mo Hf Hf Mo Mo Mo Mo Hf Hf Mo Mo Mo Mo Hf Hf Mo Mo Mo Mo Hf Hf Mo Mo Mo Mo Ti Al C Ti Ti Ti Al C Ti Ti Ti Al C Ti Ti Ti Al C Ti Ti Ti Al C Ti Ti Ti Al C Ti Ti Ti Al C Ti Ti Ti Al C Ti Ti Ti Al C Ti Ti Ti Al C Ti Ti Ti Al C Ti Ti Ti Al C Ti Ti", "substrate_atoms": 60, "positions_from_the_learned_potential_A": [[-5.32, 1.96, 6.63], [-2.66, 7.46, 6.63], [-1.32, 4.72, 6.58], [-3.98, 4.71, 6.57], [-2.66, 2.85, 7.71], [-5.33, 6.58, 7.72], [-2.67, 5.62, 9.14], [-5.33, 3.8, 9.14], [-4.0, 0.94, 9.08], [-1.33, 0.95, 9.08], [-5.33, 6.61, 10.46], [-2.67, 2.8, 10.46], [-5.33, 1.88, 11.76], [-2.66, 0.0, 11.76], [-1.33, 4.71, 11.76], [-4.0, 4.71, 11.76], [-2.66, 2.83, 13.1], [-5.33, 6.59, 13.1], [-2.66, 5.66, 14.4], [-5.33, 3.76, 14.4], [-4.0, 0.94, 14.41], [-1.33, 0.94, 14.41], [-5.33, 6.59, 15.72], [-2.66, 2.82, 15.72], [-5.32, 1.86, 17.04], [-2.66, 0.02, 17.04], [-1.34, 4.73, 17.02], [-3.99, 4.71, 17.04], [-2.67, 2.83, 18.38], [-5.33, 6.59, 18.37], [-10.65, 1.96, 6.63], [-7.99, 7.46, 6.63], [-6.64, 4.72, 6.58], [-9.31, 4.71, 6.57], [-7.99, 2.85, 7.71], [-10.65, 6.58, 7.72], [-7.99, 5.62, 9.14], [-10.66, 3.8, 9.14], [-9.33, 0.94, 9.08], [-6.66, 0.95, 9.08], [-0.0, 6.61, 10.46], [-7.99, 2.8, 10.46], [0.0, 1.88, 11.76], [-7.99, 0.0, 11.76], [-6.66, 4.71, 11.76], [-9.32, 4.71, 11.76], [-7.99, 2.83, 13.1], [0.0, 6.59, 13.1], [-7.99, 5.65, 14.4], [-10.65, 3.77, 14.4], [-9.33, 0.94, 14.41], [-6.66, 0.94, 14.4], [-0.0, 6.61, 15.75], [-7.99, 2.8, 15.74], [-0.01, 1.9, 17.0], [-7.99, 7.52, 17.0], [-6.66, 4.68, 17.03], [-9.32, 4.71, 17.05], [-8.03, 2.77, 18.36], [-10.62, 6.65, 18.36], [-2.22, 3.45, 29.43], [-4.0, 0.95, 29.27], [-4.0, 4.7, 29.35], [-4.92, 3.4, 28.11], [-3.08, 6.01, 28.12], [-4.0, 0.94, 26.52], [-2.22, 3.46, 26.6], [-5.77, 2.2, 26.58], [-3.11, 5.96, 25.15], [-4.89, 3.45, 25.15], [-2.23, 3.46, 23.8], [-4.0, 0.95, 23.66], [-4.0, 4.71, 23.75], [-4.89, 3.45, 22.32], [-3.11, 5.96, 22.32], [-4.0, 0.95, 20.42], [-2.31, 3.41, 20.96], [-5.76, 2.2, 20.89], [-2.77, 5.74, 19.47], [-5.22, 3.68, 19.47], [-5.78, 5.96, 29.43], [-7.55, 3.46, 29.27], [-7.55, 7.22, 29.35], [-8.47, 5.92, 28.11], [-6.63, 0.99, 28.12], [-7.55, 3.45, 26.52], [-5.77, 5.97, 26.6], [-9.33, 4.71, 26.58], [-6.66, 0.94, 25.15], [-8.44, 5.96, 25.15], [-5.77, 5.96, 23.8], [-7.56, 3.43, 23.73], [-7.55, 7.22, 23.74], [-8.34, 5.92, 22.32], [-6.58, 0.89, 22.34], [-7.69, 3.27, 20.96], [-5.69, 6.02, 20.96], [-9.33, 4.71, 20.93], [-6.72, 0.88, 19.58], [-8.11, 5.65, 19.45], [-9.33, 0.94, 29.43], [-0.44, 5.97, 29.27], [-0.44, 2.19, 29.35], [-1.37, 0.89, 28.11], [-10.18, 3.5, 28.12], [-0.45, 5.96, 26.52], [-9.33, 0.95, 26.6], [-2.22, 7.22, 26.58], [-10.21, 3.45, 25.15], [-1.33, 0.94, 25.15], [-9.33, 0.94, 23.68], [-0.44, 6.0, 23.73], [-0.44, 2.19, 23.74], [-1.41, 0.99, 22.34], [-10.3, 3.49, 22.32], [-0.3, 6.15, 20.96], [-9.33, 0.95, 20.51], [-2.24, 7.22, 20.89], [-10.54, 3.77, 19.44], [-1.28, 1.01, 19.58]], "relaxed_positions_A": [[-5.32, 1.96, 6.63], [-2.66, 7.46, 6.63], [-1.32, 4.72, 6.58], [-3.98, 4.71, 6.57], [-2.66, 2.85, 7.71], [-5.33, 6.58, 7.72], [-2.67, 5.62, 9.14], [-5.33, 3.8, 9.14], [-4.0, 0.94, 9.08], [-1.33, 0.95, 9.08], [-5.33, 6.61, 10.46], [-2.67, 2.8, 10.46], [-5.33, 1.88, 11.76], [-2.66, 0.0, 11.76], [-1.33, 4.71, 11.76], [-4.0, 4.71, 11.76], [-2.66, 2.83, 13.1], [-5.33, 6.59, 13.1], [-2.67, 5.65, 14.43], [-5.33, 3.77, 14.43], [-4.0, 0.94, 14.44], [-1.33, 0.95, 14.41], [-5.33, 6.59, 15.74], [-2.66, 2.83, 15.74], [-5.34, 1.85, 17.08], [-2.66, 0.03, 17.08], [-1.32, 4.74, 17.06], [-4.0, 4.71, 17.1], [-2.67, 2.86, 18.41], [-5.33, 6.55, 18.41], [-10.65, 1.96, 6.63], [-7.99, 7.46, 6.63], [-6.64, 4.72, 6.58], [-9.31, 4.71, 6.57], [-7.99, 2.85, 7.71], [-10.65, 6.58, 7.72], [-7.99, 5.62, 9.14], [-10.66, 3.8, 9.14], [-9.33, 0.94, 9.08], [-6.66, 0.95, 9.08], [-0.0, 6.61, 10.46], [-7.99, 2.8, 10.46], [0.0, 1.88, 11.76], [-7.99, 0.0, 11.76], [-6.66, 4.71, 11.76], [-9.32, 4.71, 11.76], [-7.99, 2.83, 13.1], [0.0, 6.59, 13.1], [-7.99, 5.64, 14.42], [-10.66, 3.78, 14.42], [-9.32, 0.94, 14.41], [-6.66, 0.93, 14.41], [-0.01, 6.61, 15.75], [-7.98, 2.81, 15.75], [-0.01, 1.92, 17.02], [-7.98, 7.5, 17.02], [-6.67, 4.68, 17.06], [-9.32, 4.71, 17.07], [-8.04, 2.75, 18.4], [-10.61, 6.67, 18.4], [-2.22, 3.45, 29.53], [-4.0, 0.95, 29.37], [-4.0, 4.71, 29.46], [-4.92, 3.41, 28.22], [-3.08, 6.01, 28.22], [-4.0, 0.94, 26.63], [-2.22, 3.46, 26.7], [-5.77, 2.2, 26.68], [-3.11, 5.97, 25.26], [-4.89, 3.45, 25.26], [-2.23, 3.45, 23.9], [-4.0, 0.94, 23.79], [-4.0, 4.71, 23.82], [-4.88, 3.45, 22.39], [-3.11, 5.97, 22.39], [-4.0, 0.94, 20.47], [-2.28, 3.42, 21.03], [-5.75, 2.2, 20.96], [-2.71, 5.75, 19.49], [-5.28, 3.67, 19.48], [-5.78, 5.96, 29.53], [-7.55, 3.46, 29.37], [-7.55, 7.22, 29.46], [-8.47, 5.92, 28.22], [-6.63, 0.99, 28.22], [-7.55, 3.45, 26.63], [-5.77, 5.97, 26.7], [-9.33, 4.71, 26.68], [-6.66, 0.94, 25.26], [-8.44, 5.96, 25.26], [-5.77, 5.96, 23.9], [-7.55, 3.44, 23.84], [-7.56, 7.23, 23.82], [-8.33, 5.93, 22.39], [-6.57, 0.9, 22.41], [-7.71, 3.26, 21.04], [-5.71, 6.0, 21.03], [-9.33, 4.71, 21.01], [-6.71, 0.86, 19.63], [-8.13, 5.63, 19.49], [-9.33, 0.94, 29.53], [-0.44, 5.97, 29.37], [-0.45, 2.19, 29.46], [-1.37, 0.89, 28.22], [-10.18, 3.5, 28.22], [-0.45, 5.96, 26.63], [-9.33, 0.95, 26.7], [-2.22, 7.22, 26.68], [-10.21, 3.45, 25.26], [-1.33, 0.94, 25.26], [-9.33, 0.94, 23.74], [-0.44, 5.98, 23.84], [-0.44, 2.19, 23.82], [-1.42, 0.99, 22.41], [-10.32, 3.49, 22.39], [-0.29, 6.16, 21.04], [-9.33, 0.94, 20.63], [-2.24, 7.22, 20.96], [-10.52, 3.79, 19.49], [-1.28, 1.02, 19.63]], "largest_force_eV_per_A": 0.049}, "run_times": ["structure search with the learned potential PET-MAD and D3 (120 atoms): 518 s on 16 vCPUs (AMD EPYC).", "r²SCAN+rVV10 relaxation of a slab in our DFT code, 7 runs (60 to 120 atoms): 58 to 1,357 s each on 16 vCPUs (AMD EPYC, Intel Xeon).", "r²SCAN+rVV10 single point of a slab in our DFT code, 7 runs (60 to 120 atoms): 43 to 955 s each on 16 vCPUs (AMD EPYC, Intel Xeon)."]}